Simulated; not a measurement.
{"material": "amorphous Nb₀.₈Hf₀.₂O₂.₄ on 4H-SiC", "family": "amorphous insulators on GaN and silicon carbide", "design": {"channel": "4H-SiC", "host": "Nb", "guest": "Hf", "share": 0.2, "nitrogen": 0}, "what": "one cell of amorphous Nb₀.₈Hf₀.₂O₂.₄", "formula": "Hf6Nb24O72", "method": "Quenched from the melt with the learned potential PET-MAD, which also gave the vibrations, and relaxed with its cell in r²SCAN (our DFT code). The gap with vibrations is from one snapshot, so its difference from the gap at rest is noisy. A gap is at Γ. It passes over one filled level for every 20 anions, and up to as many empty ones that are spread over fewer than ten atoms. Our DFT code is version 0.2.0, and VASP is version 6.6.1, in our patched build r10. PET-MAD gives forces in two ways, as the gradient of its energy and by a quicker direct prediction, which needn't agree with it. This cell was quenched with the gradient, and the glasses in the method's own check against measurements with the direct forces. The optical permittivity is from r²SCAN in VASP.", "check_against_measurements": {"summary": "Barriers for holes were compared with 18 photoemission values from three groups, mostly of simple oxides on GaN. A change of insulator within one group's values was 0.63 eV off, against 1.03 eV for predicting no change, but among the metal oxides alone it was hardly better than predicting no change. Barriers for electrons failed the same check (1.6 eV off, no better than no change), and oxynitrides, the interface's own dipole and the other properties are unchecked.", "properties": {"barrier for holes": {"bar": "missed, with an error in a change of 0.63 eV, where 0.5 was allowed and predicting no change gives 1.03", "least_change_taken_as_resolved": "0.65 eV"}}, "failed": {"barrier for electrons": "an error in a change of 1.63 eV, against a bar of 0.50 and 1.60 for predicting no change"}}, "known_limit": "Against 12 measured cases on GaN and SiC, ten of this method's conduction edges were within about 0.8 eV, as often high as low. MgO's was about 3 eV too low, and that of an oxide of Al and Ti 1.5 eV too high. So a change in the barrier for electrons between insulators was no better than predicting none.", "caveats": ["By our own rule, a cell is partly crystallised if its cations' strongest Bragg peak is over half a perfect crystal's. Glassy ones have 0.15 to 0.4 of it, and some lie between.", "The hybrid's gaps of these glasses can miss those of real films by about 2 eV either way. Silica's is 9.9 eV against a measured 8.9 (Afanas'ev and Stesmans, 2000), and MgO's barriers on GaN are 2.3 eV for holes and 0.1 for electrons, against a measured 1.2 and 2.8 (Supardan and colleagues, 2019)."], "quench_ps": 13.8, "partly_crystallised": false, "density_g_cm3": 4.767, "optical_permittivity_zz": 4.197, "gap_ev": {"r2scan": 3.362, "hse06": 4.369, "dielectric_dependent_pbe0": 5.029, "dielectric_dependent_pbe0_with_vibrations": 4.766}, "cations": {"Hf": {"anions_around": 5.833, "median_bond_angstrom": 2.091}, "Nb": {"anions_around": 5.292, "median_bond_angstrom": 1.917}}, "largest_force_left_ev_angstrom": 0.054, "structure_from_learned_potential": {"lattice_angstrom": [[11.603, 0.0, 0.0], [0.0, 11.603, 0.0], [0.0, 0.0, 11.603]], "sites_fractional": [["Hf", 0.5478, 0.6849, 0.0926], ["O", 0.5231, 0.7089, 0.5122], ["Nb", 0.5103, 0.3603, 0.1168], ["O", 0.6528, 0.6533, 0.9612], ["Nb", 0.3087, 0.9027, 0.1247], ["O", 0.5555, 0.5093, 0.1251], ["O", 0.7212, 0.0555, 0.1006], ["Nb", 0.8181, 0.5108, 0.5906], ["O", 0.67, 0.9593, 0.3209], ["O", 0.8098, 0.1768, 0.5622], ["O", 0.3652, 0.3795, 0.0482], ["Nb", 0.8474, 0.9479, 0.8178], ["O", 0.3329, 0.2135, 0.8778], ["O", 0.2831, 0.6897, 0.4912], ["O", 0.4625, 0.0888, 0.6286], ["Nb", 0.779, 0.2392, 0.712], ["Nb", 0.0038, 0.8371, 0.0279], ["Nb", 0.9155, 0.8114, 0.5306], ["Hf", 0.8012, 0.2103, 0.1562], ["Hf", 0.382, 0.7452, 0.63], ["O", 0.2595, 0.7569, 0.0986], ["O", 0.4295, 0.3149, 0.259], ["O", 0.4425, 0.5886, 0.693], ["O", 0.6164, 0.6686, 0.2772], ["O", 0.0702, 0.2606, 0.7058], ["O", 0.2803, 0.9043, 0.2872], ["O", 0.1031, 0.3498, 0.9222], ["O", 0.9307, 0.9661, 0.9583], ["O", 0.2803, 0.0611, 0.0668], ["Hf", 0.1239, 0.354, 0.5579], ["O", 0.8994, 0.328, 0.2419], ["O", 0.7096, 0.5394, 0.4701], ["Nb", 0.7473, 0.0758, 0.451], ["Nb", 0.0162, 0.0914, 0.3995], ["O", 0.4731, 0.8541, 0.126], ["O", 0.0659, 0.0898, 0.2474], ["O", 0.8204, 0.7871, 0.4019], ["Nb", 0.2703, 0.703, 0.9263], ["Nb", 0.1091, 0.1242, 0.0922], ["O", 0.8428, 0.1233, 0.3217], ["Nb", 0.5557, 0.5946, 0.4163], ["O", 0.1523, 0.0145, 0.4573], ["O", 0.3875, 0.1115, 0.4038], ["Nb", 0.8923, 0.4488, 0.1374], ["O", 0.0692, 0.8116, 0.497], ["O", 0.6857, 0.8077, 0.1261], ["O", 0.9067, 0.9856, 0.476], ["O", 0.1778, 0.263, 0.1176], ["O", 0.7279, 0.3766, 0.6501], ["Nb", 0.0219, 0.2378, 0.8512], ["O", 0.6754, 0.9816, 0.5742], ["O", 0.9222, 0.7757, 0.1514], ["O", 0.279, 0.7319, 0.7677], ["O", 0.8991, 0.6577, 0.5722], ["O", 0.4921, 0.0659, 0.1939], ["Nb", 0.2003, 0.4242, 0.0533], ["O", 0.9601, 0.178, 0.0496], ["O", 0.6301, 0.2574, 0.1967], ["O", 0.6909, 0.9503, 0.8223], ["Nb", 0.2878, 0.0449, 0.877], ["Nb", 0.2158, 0.8327, 0.4225], ["O", 0.8872, 0.0994, 0.7751], ["O", 0.0494, 0.466, 0.1109], ["O", 0.4694, 0.0507, 0.8519], ["O", 0.8287, 0.5651, 0.2293], ["O", 0.1654, 0.7087, 0.3156], ["O", 0.5575, 0.2794, 0.974], ["O", 0.3033, 0.8925, 0.9342], ["Nb", 0.6211, 0.9579, 0.1726], ["O", 0.4131, 0.589, 0.3274], ["Nb", 0.4879, 0.2193, 0.8456], ["Hf", 0.3012, 0.0797, 0.555], ["O", 0.1747, 0.4636, 0.4257], ["Nb", 0.794, 0.6353, 0.891], ["O", 0.4227, 0.6754, 0.9756], ["Nb", 0.2496, 0.5729, 0.338], ["O", 0.2438, 0.5068, 0.1917], ["O", 0.2516, 0.2388, 0.5551], ["O", 0.1247, 0.1062, 0.9109], ["Nb", 0.4955, 0.1772, 0.3117], ["O", 0.0372, 0.2321, 0.4566], ["O", 0.6216, 0.1738, 0.4189], ["Nb", 0.5687, 0.9925, 0.6997], ["O", 0.8708, 0.3084, 0.828], ["O", 0.79, 0.3509, 0.0566], ["O", 0.951, 0.4296, 0.5706], ["O", 0.8906, 0.871, 0.6813], ["O", 0.7817, 0.5744, 0.7418], ["O", 0.867, 0.778, 0.8939], ["O", 0.4979, 0.8542, 0.7017], ["Hf", 0.787, 0.7256, 0.2495], ["O", 0.4769, 0.3386, 0.734], ["O", 0.2464, 0.4493, 0.6469], ["Nb", 0.4043, 0.4481, 0.6388], ["O", 0.2541, 0.0307, 0.7251], ["O", 0.1002, 0.7471, 0.9403], ["O", 0.2267, 0.5464, 0.9453], ["O", 0.6427, 0.1692, 0.7615], ["O", 0.4795, 0.458, 0.4958], ["O", 0.8797, 0.5481, 0.9834], ["O", 0.3232, 0.892, 0.5362], ["O", 0.1118, 0.9338, 0.097]]}, "structure_after_r2scan": {"lattice_angstrom": [[11.423, 0.029, -0.085], [0.029, 11.771, 0.192], [-0.085, 0.192, 11.539]], "sites_fractional": [["Hf", 0.5502, 0.6857, 0.0985], ["O", 0.5269, 0.7108, 0.5108], ["Nb", 0.5192, 0.3612, 0.113], ["O", 0.6546, 0.6616, 0.9659], ["Nb", 0.3077, 0.898, 0.1251], ["O", 0.5611, 0.5083, 0.1271], ["O", 0.725, 0.0547, 0.1041], ["Nb", 0.8187, 0.5154, 0.5973], ["O", 0.6647, 0.9649, 0.3275], ["O", 0.8086, 0.1778, 0.5593], ["O", 0.3698, 0.3815, 0.041], ["Nb", 0.8494, 0.9515, 0.821], ["O", 0.3326, 0.2105, 0.876], ["O", 0.2858, 0.6882, 0.4914], ["O", 0.4595, 0.0809, 0.6222], ["Nb", 0.7767, 0.2393, 0.7072], ["Nb", 0.0063, 0.8364, 0.032], ["Nb", 0.9134, 0.8163, 0.5362], ["Hf", 0.8057, 0.21, 0.1511], ["Hf", 0.3872, 0.744, 0.63], ["O", 0.2589, 0.7543, 0.1031], ["O", 0.4299, 0.3124, 0.2506], ["O", 0.4408, 0.5836, 0.6941], ["O", 0.6229, 0.6637, 0.2765], ["O", 0.0629, 0.2623, 0.7021], ["O", 0.2813, 0.9002, 0.2885], ["O", 0.108, 0.3504, 0.9171], ["O", 0.9291, 0.9668, 0.9658], ["O", 0.2811, 0.0584, 0.0644], ["Hf", 0.1231, 0.3519, 0.5534], ["O", 0.9073, 0.3187, 0.2408], ["O", 0.7099, 0.5442, 0.4735], ["Nb", 0.7413, 0.0765, 0.4522], ["Nb", 0.011, 0.0948, 0.3961], ["O", 0.4756, 0.8533, 0.1283], ["O", 0.0581, 0.0901, 0.2423], ["O", 0.8235, 0.7894, 0.4014], ["Nb", 0.2689, 0.7048, 0.9261], ["Nb", 0.1136, 0.1231, 0.0897], ["O", 0.8369, 0.1247, 0.3208], ["Nb", 0.5533, 0.5972, 0.4165], ["O", 0.1476, 0.014, 0.4539], ["O", 0.3777, 0.111, 0.3946], ["Nb", 0.8946, 0.4472, 0.144], ["O", 0.0691, 0.81, 0.5037], ["O", 0.6913, 0.8095, 0.1347], ["O", 0.9041, 0.9869, 0.476], ["O", 0.1828, 0.2582, 0.1154], ["O", 0.7262, 0.3775, 0.6464], ["Nb", 0.0198, 0.2408, 0.8514], ["O", 0.6784, 0.9803, 0.5797], ["O", 0.9311, 0.7688, 0.1567], ["O", 0.2821, 0.7339, 0.7669], ["O", 0.8902, 0.666, 0.5853], ["O", 0.4909, 0.0645, 0.1867], ["Nb", 0.2039, 0.4223, 0.0474], ["O", 0.9604, 0.1823, 0.0391], ["O", 0.6316, 0.252, 0.1957], ["O", 0.6909, 0.9519, 0.829], ["Nb", 0.2874, 0.044, 0.8741], ["Nb", 0.2149, 0.8271, 0.4235], ["O", 0.8861, 0.1019, 0.7764], ["O", 0.0522, 0.4568, 0.1099], ["O", 0.4681, 0.0498, 0.8492], ["O", 0.8409, 0.5587, 0.2433], ["O", 0.1586, 0.7076, 0.3163], ["O", 0.561, 0.2789, 0.9706], ["O", 0.3015, 0.8919, 0.9356], ["Nb", 0.6233, 0.9571, 0.1752], ["O", 0.4128, 0.6063, 0.3155], ["Nb", 0.4893, 0.2184, 0.8439], ["Hf", 0.2954, 0.078, 0.5492], ["O", 0.1817, 0.4638, 0.4226], ["Nb", 0.7954, 0.6399, 0.894], ["O", 0.4214, 0.676, 0.9812], ["Nb", 0.2495, 0.5746, 0.3288], ["O", 0.2456, 0.5049, 0.1873], ["O", 0.2518, 0.2369, 0.5552], ["O", 0.1237, 0.1073, 0.9085], ["Nb", 0.4914, 0.1723, 0.3041], ["O", 0.0359, 0.2326, 0.4518], ["O", 0.6126, 0.1733, 0.4214], ["Nb", 0.5676, 0.9899, 0.7022], ["O", 0.865, 0.3068, 0.8277], ["O", 0.7847, 0.3582, 0.0615], ["O", 0.9535, 0.4384, 0.5701], ["O", 0.894, 0.8772, 0.6858], ["O", 0.7813, 0.5654, 0.7527], ["O", 0.8692, 0.7814, 0.8965], ["O", 0.5028, 0.85, 0.705], ["Hf", 0.7958, 0.7182, 0.2546], ["O", 0.4764, 0.3359, 0.7289], ["O", 0.2404, 0.4455, 0.6497], ["Nb", 0.3993, 0.4489, 0.637], ["O", 0.2484, 0.0304, 0.7227], ["O", 0.1006, 0.7527, 0.9389], ["O", 0.222, 0.5502, 0.9433], ["O", 0.6394, 0.1668, 0.7563], ["O", 0.4688, 0.4665, 0.4899], ["O", 0.8801, 0.5558, 0.9944], ["O", 0.3219, 0.889, 0.5371], ["O", 0.1147, 0.9326, 0.1008]]}, "run_times": ["r²SCAN and HSE06 on the channel's crystal in our DFT code (8 atoms): 8 s on 16 vCPUs (Intel Xeon).", "melt and quench of the insulator on the channel with PET-MAD, 10 runs (265 atoms): 871 to 1,780 s each on 16 vCPUs (AMD EPYC, Intel Xeon).", "r²SCAN relaxation of the stack in our DFT code, 10 runs (361 atoms): 284 to 570 s each on 16 vCPUs (Intel Xeon).", "melt, quench and vibrations of the glass with PET-MAD, on its energy's gradient, 6 runs (102 atoms): 3,603 to 4,443 s each on 4 vCPUs (AMD EPYC).", "r²SCAN relaxation of the glass in our DFT code, 6 runs (102 atoms): 138 to 469 s each on 16 vCPUs (AMD EPYC, Intel Xeon).", "levels of the glass in our DFT code, once with HSE06 and twice with dielectric-dependent PBE0, 6 runs (102 atoms): 282 to 791 s each on 16 vCPUs (AMD EPYC, Intel Xeon)."]}